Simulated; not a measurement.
{"formula": "C8H6N2", "space_group": "P2_12_12_1", "property": "band gap", "method": {"name": "HSE06, without phonons or spin–orbit coupling, but for the values that name the coupling", "program": "dft", "known_error": ""}, "notes": ["Coordinates of k are in the reciprocal axes of the conventional cell."], "caution": "The crystal's structure or ground state is in some doubt; see the notes after the results.", "values": {"band_gap_eV": 3.61, "gap_type": "indirect", "valence_top_at": "Γ", "conduction_bottom_at": "zone-boundary point k = (0, 0.5, 0)", "least_direct_gap_eV": 3.68, "least_direct_gap_at": "Γ", "band_gap_with_spin_orbit_eV": 3.61}, "structure": {"cell": {"a": 3.759, "b": 7.019, "c": 22.793}, "sites": [["C", "4a", -0.0092, 0.1474, 0.3562], ["C", "4a", -0.0936, 0.9088, 0.454], ["C", "4a", 0.196, 0.3419, 0.1018], ["C", "4a", 0.1484, 0.4623, 0.1517], ["C", "4a", 0.0885, 0.2086, 0.4111], ["C", "4a", 0.1254, 0.77, 0.7102], ["C", "4a", 0.0763, 0.8884, 0.6607], ["C", "4a", 0.0501, 0.0872, 0.46], ["H", "4a", 0.0148, 0.2383, 0.3178], ["H", "4a", 0.0462, 0.8229, 0.753], ["H", "4a", -0.1294, 0.8173, 0.4917], ["H", "4a", -0.0369, 1.0296, 0.6666], ["H", "4a", 0.1936, 0.3512, 0.4173], ["H", "4a", 0.3667, 0.8649, 1.0031], ["N", "4a", 0.3369, 0.1642, 0.1073], ["N", "4a", 0.2385, 0.4019, 0.2064]], "relaxed_in": "r²SCAN+rVV10", "starting_structure": "a measured one from the Crystallography Open Database"}, "ground_state": {"method": "r²SCAN+rVV10", "program": "dft", "energy_above_hull_meV_per_atom": 231, "band_gap_eV": 2.76, "magnetic_order": "none"}, "notes_on_the_results": {"notes": ["Spin–orbit coupling doesn't change the gap in r²SCAN on this structure, and so is taken not to change HSE06's.", "The remaining notes are on the crystal's structure and ground state.", "The crystal's relaxation moved far from the starting structure.", "Its volume ends 10% smaller and its cell's a ends 7% shorter than in the measured structure from which it began. The calculation leaves out thermal and zero-point expansion."]}, "run_times": {"this_property": ["HSE06 single point with band energies (64 atoms, 18 k-points, bands at 7 k-points): 44 s on 32 vCPUs (Intel Xeon).", "r²SCAN single point (64 atoms, 18 k-points): 27 s on 4 vCPUs (Intel Xeon).", "r²SCAN single point (64 atoms, 64 k-points): 26 s on 16 vCPUs (Intel Xeon).", "r²SCAN single point with band energies, 2 runs (64 atoms, 18 k-points): 18 s (bands at 21 k-points) and 44 s (bands at 60 k-points) on 16 vCPUs (Intel Xeon).", "r²SCAN+SOC single point with band energies (64 atoms, 18 k-points, with a search for the band edges over many further k-points): 3.4 min on 16 vCPUs (Intel Xeon).", "Together these used 1.7 vCPU-hours.", "Of these, the runs added for a study of the band edges with spin–orbit coupling (methods run: r²SCAN, r²SCAN+SOC) used 80 vCPU-minutes.", "A calculation may also rest on runs that weren't added for it."]}}